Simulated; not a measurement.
{"material": "monolayer HfSe₂ on 1T-TaSe₂", "family": "contacts to monolayer semiconductors", "design": {"channel": "HfSe2", "contact": "1T-TaSe2", "face": null}, "system": "monolayer HfSe₂ on 1T-TaSe₂", "channel": "HfSe₂", "contact": "1T-TaSe₂", "contact_structure": "1T", "contact_face": "(0001)", "method": "One unstrained sheet on a slab of the contact, relaxed in r²SCAN+rVV10 by our DFT code, with 0.1 eV of Gaussian smearing, from a structure that the learned potential PET-MAD had chosen and relaxed. The Fermi level and the electrostatic potential are from r²SCAN+rVV10 single points in our DFT code. The work of separation is from r²SCAN+rVV10 single points on the whole and its two parts, in our DFT code. The free sheet's HSE06 band edges, from our DFT code, with corrections for spin–orbit coupling and the k-mesh from r²SCAN+rVV10 in VASP 6.6.1 (our patched build), are placed by the electrostatic potential at the sheet's innermost atoms. The values are the cells' weighted mean. The contact's top face has distorted and its underside hasn't, so the change in the vacuum level is counted from that top face, with the sheet removed and the contact's atoms left in place. That face's work function is from a single point on each bare slab, in r²SCAN+rVV10 in our DFT code, and wasn't checked against experiment.", "check_against_measurements": {"summary": "Against published spectra of 18 monolayers on clean conductors (such as those of Bruix et al.), hole barriers were 0.20 eV off (root mean square, and 0.64 at worst), and the change from one channel to another 0.13 eV off, while three monolayer transistors' electron barriers (Xing et al. and Liu et al.) were 0.16 to 0.63 eV under the calculated ones. The change from one contact to another is much less sure: in those spectra it was 0.23 eV off, no better than predicting no change (0.20), and in devices, mostly of thicker flakes that were calculated as one sheet, it was 0.34 eV off against 0.42, a gain that rests on one laboratory's series, with only 5 of 14 large calculated changes measured at half their size or more. One more measured contact gave no result, as its relaxation didn't settle. A later comparison, with one spectrum each of MoSSe, WSSe, PtTe₂, phosphorene, arsenene and PbI₂ (such as that of Sakano et al.), was worse: their hole barriers were 0.38 eV off (0.73 for phosphorene), and a change of channel 0.41 eV, against 0.73 for predicting none. Beyond those, only the dichalcogenides of Mo and W, PtSe₂, InSe and GaSe were compared. The other properties, the metallic compounds and most of the other contacts weren't.", "properties": {"electron barrier": {"bar": "missed, with an error of 0.23 eV in a change of contact in spectra, against 0.20 for predicting no change, though it met the bar in devices and, over all the spectra, for a change of channel", "least_change_taken_as_resolved": "0.45 eV"}, "hole barrier": {"bar": "missed, with an error of 0.23 eV in a change of contact in spectra, against 0.20 for predicting no change, though it met the bar in devices and, over all the spectra, for a change of channel", "least_change_taken_as_resolved": "0.45 eV"}}, "failed": {"a barrier's change between two contacts, against spectra": "an error in a change of 0.23 eV, against a bar of 0.40 and 0.20 for predicting no change, though it beat that against devices"}}, "limits": "This is an ideal, clean and static contact to an undoped sheet, unlike a metal that is evaporated straight onto one. The free sheet's edges are moved rigidly, which leaves out the contact's screening of the gap and the mixing of their states. Barriers read from transistors can be far lower. Only pure Fe, Co and Ni have spin, and no charge density wave is looked for, though a contact's free top layer can relax into one. The sheet can shift one thin slab's work function by up to about 0.3 eV.", "definitions": "The electron barrier is the sheet's conduction edge less the Fermi level, and the hole barrier the Fermi level less its valence edge. The spacing is between the two facing planes of atoms. The work of separation parts the two without letting either relax.", "free_sheet": {"structure": "1T", "lattice_A": [3.754, 3.754], "ionisation_energy_eV": 5.908, "electron_affinity_eV": 4.772}, "values": {"electron_barrier_eV": 0.321, "hole_barrier_eV": 0.815, "work_function_of_slab_underside_eV": 4.848, "work_function_of_bare_top_face_eV": 5.061, "vacuum_level_change_on_adding_sheet_eV": 0.03, "rigid_work_of_separation_J_per_m2": 0.26, "spacing_between_outer_planes_A": 3.391}, "cells": [{"contact_thickness": "2 layers", "contact_strains": [-0.0117, -0.0117], "area_A2": 195.32, "weight": 0.748, "values": {"electron_barrier_eV": 0.333, "hole_barrier_eV": 0.803, "work_function_of_slab_underside_eV": 4.835, "work_function_of_bare_top_face_eV": 5.089, "vacuum_level_change_on_adding_sheet_eV": 0.016, "rigid_work_of_separation_J_per_m2": 0.263, "spacing_between_outer_planes_A": 3.394}, "largest_force_eV_per_A": 0.067, "structure_from_learned_potential": {"cell_A": [[15.018, 0.0, 0.0], [-7.509, 13.006, 0.0], [0.0, 0.0, 30.349]], "symbols": ["Hf", "Se", "Se", "Hf", "Se", "Se", "Hf", "Se", "Se", "Hf", "Se", "Se", "Hf", "Se", "Se", "Hf", "Se", "Se", "Hf", "Se", "Se", "Hf", "Se", "Se", "Hf", "Se", "Se", "Hf", "Se", "Se", "Hf", "Se", "Se", "Hf", "Se", "Se", "Hf", "Se", "Se", "Hf", "Se", "Se", "Hf", "Se", "Se", "Hf", "Se", "Se", "Se", "Se", "Se", "Se", "Se", "Se", "Se", "Se", "Se", "Se", "Se", "Se", "Se", "Se", "Se", "Se", "Se", "Se", "Se", "Ta", "Ta", "Ta", "Ta", "Ta", "Ta", "Ta", "Ta", "Ta", "Ta", "Ta", "Ta", "Ta", "Ta", "Ta", "Ta", "Ta", "Ta", "Ta", "Se", "Se", "Se", "Se", "Se", "Se", "Se", "Se", "Se", "Se", "Se", "Se", "Se", "Se", "Se", "Se", "Se", "Se", "Se", "Se", "Se", "Se", "Se", "Se", "Se", "Se", "Se", "Se", "Se", "Se", "Se", "Se", "Se", "Se", "Se", "Se", "Se", "Se", "Ta", "Ta", "Ta", "Ta", "Ta", "Ta", "Ta", "Ta", "Ta", "Ta", "Ta", "Ta", "Ta", "Ta", "Ta", "Ta", "Ta", "Ta", "Ta", "Se", "Se", "Se", "Se", "Se", "Se", "Se", "Se", "Se", "Se", "Se", "Se", "Se", "Se", "Se", "Se", "Se", "Se", "Se"], "positions_A": [[2.154, 5.96, 21.764], [2.16, 8.129, 23.324], [4.03, 7.048, 20.217], [0.282, 9.211, 21.778], [0.279, 11.379, 23.341], [2.157, 10.312, 20.227], [-1.597, 12.47, 21.795], [-1.603, 14.642, 23.342], [0.286, 13.558, 20.246], [-3.477, 15.716, 21.778], [-3.478, 17.891, 23.322], [-1.586, 16.793, 20.235], [5.909, 5.962, 21.772], [5.908, 8.133, 23.327], [7.786, 7.057, 20.225], [4.033, 9.215, 21.772], [4.038, 11.377, 23.34], [5.921, 10.304, 20.227], [2.158, 12.466, 21.804], [2.164, 14.641, 23.349], [4.033, 13.544, 20.241], [0.283, 15.72, 21.802], [0.279, 17.899, 23.335], [2.159, 16.803, 20.236], [9.665, 5.963, 21.779], [9.667, 8.133, 23.334], [11.544, 7.045, 20.222], [7.788, 9.215, 21.787], [7.793, 11.384, 23.339], [9.67, 10.298, 20.226], [5.912, 12.465, 21.79], [5.918, 14.642, 23.336], [7.795, 13.552, 20.245], [4.038, 15.716, 21.788], [4.04, 17.894, 23.329], [5.907, 16.799, 20.216], [13.423, 5.961, 21.769], [13.424, 8.128, 23.328], [15.302, 7.051, 20.209], [11.542, 9.21, 21.782], [11.545, 11.382, 23.34], [13.419, 10.305, 20.242], [9.673, 12.464, 21.788], [9.667, 14.642, 23.331], [11.548, 13.547, 20.225], [7.79, 15.724, 21.775], [7.791, 17.893, 23.324], [9.666, 16.797, 20.208], [-4.39, 11.694, 16.787], [-4.004, 8.25, 16.859], [-1.262, 10.334, 16.731], [1.587, 12.388, 16.97], [-0.818, 6.898, 16.701], [2.017, 8.931, 16.756], [4.727, 10.889, 16.795], [-0.414, 3.391, 16.705], [2.423, 5.481, 16.712], [5.194, 7.569, 16.862], [7.904, 9.583, 16.97], [-0.0, -0.062, 16.853], [2.771, 2.006, 16.762], [5.627, 4.157, 16.719], [8.38, 6.175, 16.77], [5.992, 0.659, 16.974], [8.64, 2.692, 16.964], [11.414, 4.812, 16.761], [11.859, 1.285, 16.731], [-3.461, 10.067, 15.132], [-2.95, 6.778, 15.11], [0.053, 8.912, 15.202], [2.651, 10.994, 15.182], [0.4, 5.268, 15.16], [3.394, 7.374, 15.114], [6.106, 9.34, 15.136], [0.726, 1.592, 15.112], [3.728, 3.716, 15.206], [6.498, 6.199, 15.129], [9.016, 8.164, 15.136], [-6.43, 11.263, 15.139], [4.256, 0.453, 15.182], [6.785, 2.339, 15.162], [9.325, 4.292, 15.174], [-0.281, 12.24, 15.168], [9.717, 1.16, 15.163], [12.432, 3.14, 15.196], [5.653, 12.508, 15.132], [-2.324, 11.834, 13.526], [-1.984, 8.495, 13.56], [0.795, 10.557, 13.447], [3.578, 12.61, 13.511], [1.214, 7.118, 13.604], [3.966, 9.217, 13.564], [6.723, 11.127, 13.34], [1.599, 3.616, 13.61], [4.397, 5.693, 13.56], [7.17, 7.805, 13.331], [-5.188, 9.849, 13.334], [2.046, 0.18, 13.572], [4.792, 2.267, 13.442], [7.451, 4.322, 13.524], [10.19, 6.357, 13.568], [7.912, 0.914, 13.34], [10.634, 2.935, 13.438], [-1.624, 5.032, 13.604], [13.794, 1.568, 13.551], [-4.347, 11.637, 10.303], [-3.952, 8.214, 10.303], [-1.186, 10.268, 10.303], [1.581, 12.321, 10.303], [-0.79, 6.845, 10.303], [1.976, 8.899, 10.303], [4.742, 10.952, 10.303], [-0.395, 3.423, 10.303], [2.371, 5.476, 10.303], [5.138, 7.53, 10.303], [7.904, 9.583, 10.303], [0.0, 0.0, 10.303], [2.766, 2.054, 10.303], [5.533, 4.107, 10.303], [8.299, 6.161, 10.303], [5.928, 0.684, 10.303], [8.695, 2.738, 10.303], [11.461, 4.792, 10.303], [11.856, 1.369, 10.303], [-3.162, 10.04, 8.653], [-2.766, 6.617, 8.653], [0.0, 8.671, 8.653], [2.766, 10.724, 8.653], [0.395, 5.248, 8.653], [3.162, 7.302, 8.653], [5.928, 9.355, 8.653], [0.79, 1.825, 8.653], [3.557, 3.879, 8.653], [6.323, 5.932, 8.653], [9.09, 7.986, 8.653], [-6.323, 11.409, 8.653], [3.952, 0.456, 8.653], [6.718, 2.51, 8.653], [9.485, 4.564, 8.653], [-0.395, 12.093, 8.653], [9.88, 1.141, 8.653], [12.647, 3.194, 8.653], [5.533, 12.778, 8.653], [-2.371, 11.865, 7.0], [-1.976, 8.442, 7.0], [0.79, 10.496, 7.0], [3.557, 12.55, 7.0], [1.186, 7.073, 7.0], [3.952, 9.127, 7.0], [6.718, 11.18, 7.0], [1.581, 3.651, 7.0], [4.347, 5.704, 7.0], [7.114, 7.758, 7.0], [-5.138, 9.811, 7.0], [1.976, 0.228, 7.0], [4.742, 2.282, 7.0], [7.509, 4.335, 7.0], [10.275, 6.389, 7.0], [7.904, 0.913, 7.0], [10.671, 2.966, 7.0], [-1.581, 5.02, 7.0], [13.832, 1.597, 7.0]]}, "structure_after_dft": {"cell_A": [[15.018, 0.0, 0.0], [-7.509, 13.006, 0.0], [0.0, 0.0, 30.349]], "symbols": ["Hf", "Se", "Se", "Hf", "Se", "Se", "Hf", "Se", "Se", "Hf", "Se", "Se", "Hf", "Se", "Se", "Hf", "Se", "Se", "Hf", "Se", "Se", "Hf", "Se", "Se", "Hf", "Se", "Se", "Hf", "Se", "Se", "Hf", "Se", "Se", "Hf", "Se", "Se", "Hf", "Se", "Se", "Hf", "Se", "Se", "Hf", "Se", "Se", "Hf", "Se", "Se", "Se", "Se", "Se", "Se", "Se", "Se", "Se", "Se", "Se", "Se", "Se", "Se", "Se", "Se", "Se", "Se", "Se", "Se", "Se", "Ta", "Ta", "Ta", "Ta", "Ta", "Ta", "Ta", "Ta", "Ta", "Ta", "Ta", "Ta", "Ta", "Ta", "Ta", "Ta", "Ta", "Ta", "Ta", "Se", "Se", "Se", "Se", "Se", "Se", "Se", "Se", "Se", "Se", "Se", "Se", "Se", "Se", "Se", "Se", "Se", "Se", "Se", "Se", "Se", "Se", "Se", "Se", "Se", "Se", "Se", "Se", "Se", "Se", "Se", "Se", "Se", "Se", "Se", "Se", "Se", "Se", "Ta", "Ta", "Ta", "Ta", "Ta", "Ta", "Ta", "Ta", "Ta", "Ta", "Ta", "Ta", "Ta", "Ta", "Ta", "Ta", "Ta", "Ta", "Ta", "Se", "Se", "Se", "Se", "Se", "Se", "Se", "Se", "Se", "Se", "Se", "Se", "Se", "Se", "Se", "Se", "Se", "Se", "Se"], "positions_A": [[2.165, 5.973, 21.712], [2.165, 8.14, 23.271], [4.04, 7.058, 20.157], [0.291, 9.226, 21.714], [0.288, 11.386, 23.287], [2.168, 10.322, 20.162], [-1.588, 12.482, 21.735], [-1.597, 14.649, 23.287], [0.29, 13.565, 20.185], [-3.467, 15.728, 21.712], [-3.471, 17.897, 23.269], [-1.578, 16.807, 20.171], [5.92, 5.976, 21.717], [5.912, 8.14, 23.281], [7.796, 7.07, 20.172], [4.043, 9.228, 21.716], [4.045, 11.388, 23.288], [5.928, 10.31, 20.17], [2.164, 12.479, 21.743], [2.172, 14.652, 23.291], [4.037, 13.552, 20.174], [0.29, 15.729, 21.74], [0.287, 17.903, 23.285], [2.165, 16.819, 20.171], [9.674, 5.976, 21.727], [9.679, 8.141, 23.289], [11.549, 7.057, 20.162], [7.798, 9.228, 21.742], [7.797, 11.398, 23.29], [9.676, 10.31, 20.174], [5.918, 12.477, 21.728], [5.922, 14.652, 23.277], [7.803, 13.562, 20.179], [4.044, 15.731, 21.72], [4.05, 17.9, 23.276], [5.914, 16.811, 20.15], [13.429, 5.975, 21.707], [13.435, 8.135, 23.272], [15.312, 7.063, 20.149], [11.552, 9.227, 21.73], [11.552, 11.394, 23.292], [13.422, 10.316, 20.176], [9.679, 12.477, 21.734], [9.677, 14.654, 23.278], [11.552, 13.554, 20.163], [7.798, 15.732, 21.716], [7.797, 17.899, 23.268], [9.674, 16.81, 20.146], [-4.397, 11.678, 16.767], [-4.008, 8.271, 16.81], [-1.25, 10.346, 16.67], [1.565, 12.367, 16.933], [-0.827, 6.902, 16.67], [2.013, 8.928, 16.729], [4.718, 10.882, 16.755], [-0.421, 3.37, 16.66], [2.434, 5.472, 16.678], [5.216, 7.552, 16.814], [7.899, 9.58, 16.999], [-0.027, -0.083, 16.788], [2.775, 1.989, 16.734], [5.633, 4.123, 16.661], [8.368, 6.174, 16.75], [5.978, 0.667, 16.93], [8.649, 2.686, 16.928], [11.406, 4.804, 16.737], [11.821, 1.274, 16.669], [-3.418, 10.096, 15.082], [-2.961, 6.782, 15.08], [0.072, 8.912, 15.154], [2.642, 10.973, 15.142], [0.401, 5.272, 15.159], [3.404, 7.379, 15.083], [6.165, 9.353, 15.118], [0.737, 1.579, 15.072], [3.716, 3.683, 15.163], [6.499, 6.136, 15.084], [8.968, 8.196, 15.119], [-6.434, 11.19, 15.118], [4.224, 0.409, 15.144], [6.832, 2.306, 15.099], [9.317, 4.325, 15.144], [-0.288, 12.28, 15.101], [9.653, 1.125, 15.102], [12.413, 3.145, 15.162], [5.598, 12.519, 15.078], [-2.324, 11.826, 13.457], [-1.988, 8.48, 13.524], [0.798, 10.555, 13.406], [3.555, 12.602, 13.458], [1.217, 7.11, 13.58], [3.988, 9.218, 13.55], [6.729, 11.134, 13.309], [1.597, 3.611, 13.588], [4.388, 5.687, 13.53], [7.148, 7.788, 13.304], [-5.178, 9.821, 13.303], [2.038, 0.143, 13.547], [4.785, 2.233, 13.42], [7.452, 4.306, 13.467], [10.17, 6.369, 13.552], [7.902, 0.907, 13.244], [10.613, 2.938, 13.421], [-1.626, 5.026, 13.589], [13.797, 1.565, 13.521], [-4.347, 11.637, 10.39], [-3.952, 8.214, 10.39], [-1.186, 10.268, 10.39], [1.581, 12.321, 10.39], [-0.79, 6.845, 10.39], [1.976, 8.899, 10.39], [4.742, 10.952, 10.39], [-0.395, 3.423, 10.39], [2.371, 5.476, 10.39], [5.138, 7.53, 10.39], [7.904, 9.583, 10.39], [0.0, 0.0, 10.39], [2.766, 2.054, 10.39], [5.533, 4.107, 10.39], [8.299, 6.161, 10.39], [5.928, 0.684, 10.39], [8.695, 2.738, 10.39], [11.461, 4.792, 10.39], [11.856, 1.369, 10.39], [-3.162, 10.04, 8.744], [-2.766, 6.617, 8.744], [0.0, 8.671, 8.744], [2.766, 10.724, 8.744], [0.395, 5.248, 8.744], [3.162, 7.302, 8.744], [5.928, 9.355, 8.744], [0.79, 1.825, 8.744], [3.557, 3.879, 8.744], [6.323, 5.932, 8.744], [9.09, 7.986, 8.744], [-6.323, 11.409, 8.744], [3.952, 0.456, 8.744], [6.718, 2.51, 8.744], [9.485, 4.564, 8.744], [-0.395, 12.093, 8.744], [9.88, 1.141, 8.744], [12.647, 3.194, 8.744], [5.533, 12.778, 8.744], [-2.371, 11.865, 7.088], [-1.976, 8.442, 7.088], [0.79, 10.496, 7.088], [3.557, 12.55, 7.088], [1.186, 7.073, 7.088], [3.952, 9.127, 7.088], [6.718, 11.18, 7.088], [1.581, 3.651, 7.088], [4.347, 5.704, 7.088], [7.114, 7.758, 7.088], [-5.138, 9.811, 7.088], [1.976, 0.228, 7.088], [4.742, 2.282, 7.088], [7.509, 4.335, 7.088], [10.275, 6.389, 7.088], [7.904, 0.913, 7.088], [10.671, 2.966, 7.088], [-1.581, 5.02, 7.088], [13.832, 1.597, 7.088]]}}, {"contact_thickness": "2 layers", "contact_strains": [0.0347, 0.0347], "area_A2": 146.49, "weight": 0.252, "values": {"electron_barrier_eV": 0.287, "hole_barrier_eV": 0.849, "work_function_of_slab_underside_eV": 4.888, "work_function_of_bare_top_face_eV": 4.98, "vacuum_level_change_on_adding_sheet_eV": 0.072, "rigid_work_of_separation_J_per_m2": 0.252, "spacing_between_outer_planes_A": 3.383}, "largest_force_eV_per_A": 0.029, "structure_from_learned_potential": {"cell_A": [[-0.0, 13.006, 0.0], [-11.263, -6.503, 0.0], [0.0, 0.0, 30.027]], "symbols": ["Hf", "Se", "Se", "Hf", "Se", "Se", "Hf", "Se", "Se", "Hf", "Se", "Se", "Hf", "Se", "Se", "Hf", "Se", "Se", "Hf", "Se", "Se", "Hf", "Se", "Se", "Hf", "Se", "Se", "Hf", "Se", "Se", "Hf", "Se", "Se", "Hf", "Se", "Se", "Se", "Se", "Se", "Se", "Se", "Se", "Se", "Se", "Se", "Se", "Se", "Se", "Se", "Ta", "Ta", "Ta", "Ta", "Ta", "Ta", "Ta", "Ta", "Ta", "Ta", "Ta", "Ta", "Ta", "Se", "Se", "Se", "Se", "Se", "Se", "Se", "Se", "Se", "Se", "Se", "Se", "Se", "Se", "Se", "Se", "Se", "Se", "Se", "Se", "Se", "Se", "Se", "Se", "Se", "Se", "Ta", "Ta", "Ta", "Ta", "Ta", "Ta", "Ta", "Ta", "Ta", "Ta", "Ta", "Ta", "Ta", "Se", "Se", "Se", "Se", "Se", "Se", "Se", "Se", "Se", "Se", "Se", "Se", "Se"], "positions_A": [[-11.371, 5.056, 21.453], [-11.367, 7.224, 23.01], [-9.485, 6.146, 19.904], [-7.614, 5.062, 21.462], [-7.606, 7.229, 23.02], [-5.734, 6.14, 19.898], [-9.481, 8.307, 21.468], [-9.481, 10.476, 23.027], [-7.602, 9.402, 19.918], [-11.366, 11.55, 21.483], [-11.374, 13.731, 23.027], [-9.49, 12.646, 19.942], [-5.73, 8.304, 21.462], [-5.722, 10.479, 23.015], [-3.858, 9.389, 19.903], [-7.603, 11.566, 21.477], [-7.606, 13.739, 23.024], [-5.736, 12.656, 19.903], [-9.498, 14.816, 21.482], [-9.494, 16.995, 23.018], [-7.627, 15.901, 19.916], [-1.987, 8.3, 21.466], [-1.982, 10.483, 23.007], [-0.11, 9.383, 19.912], [-3.857, 11.562, 21.452], [-3.856, 13.73, 23.006], [-1.978, 12.644, 19.886], [-5.738, 14.816, 21.459], [-5.738, 16.983, 23.016], [-3.855, 15.896, 19.902], [-1.977, 14.805, 21.456], [-1.988, 16.97, 23.018], [-0.089, 15.894, 19.914], [-3.863, 18.056, 21.462], [-3.86, 20.228, 23.018], [-1.977, 19.133, 19.92], [0.0, 0.021, 16.492], [-0.875, 3.533, 16.457], [-3.468, 1.021, 16.502], [-6.071, -1.493, 16.468], [-8.675, -3.986, 16.456], [-1.73, 7.037, 16.448], [-4.329, 4.529, 16.479], [-6.922, 2.015, 16.458], [-9.531, -0.478, 16.422], [-2.597, 10.526, 16.498], [-5.203, 8.028, 16.482], [-7.795, 5.518, 16.479], [-10.382, 3.022, 16.452], [-1.462, 1.502, 14.912], [-2.335, 5.028, 14.889], [-4.886, 2.516, 14.901], [-7.483, 0.018, 14.886], [-10.124, -2.5, 14.884], [-3.2, 8.555, 14.898], [-5.779, 6.028, 14.902], [-8.362, 3.532, 14.886], [-10.99, 1.042, 14.878], [-4.035, -0.973, 14.915], [-6.642, -3.491, 14.89], [-9.26, 7.002, 14.898], [-0.601, 11.039, 14.909], [-2.024, -0.481, 13.322], [-2.881, 3.018, 13.32], [-5.472, 0.519, 13.32], [-8.086, -1.987, 13.32], [-10.695, -4.496, 13.323], [-3.761, 6.533, 13.322], [-6.34, 4.022, 13.324], [-8.944, 1.521, 13.319], [-0.294, 5.523, 13.318], [-4.624, 10.034, 13.319], [-7.225, 7.514, 13.325], [-9.825, 5.016, 13.322], [-1.164, 9.037, 13.318], [0.0, 0.0, 10.149], [-0.866, 3.502, 10.149], [-3.466, 1.0, 10.149], [-6.065, -1.501, 10.149], [-8.664, -4.002, 10.149], [-1.733, 7.003, 10.149], [-4.332, 4.502, 10.149], [-6.931, 2.001, 10.149], [-9.531, -0.5, 10.149], [-2.599, 10.505, 10.149], [-5.198, 8.004, 10.149], [-7.798, 5.502, 10.149], [-10.397, 3.001, 10.149], [-1.444, 1.501, 8.574], [-2.31, 5.002, 8.574], [-4.91, 2.501, 8.574], [-7.509, 0.0, 8.574], [-10.108, -2.501, 8.574], [-3.177, 8.504, 8.574], [-5.776, 6.003, 8.574], [-8.375, 3.502, 8.574], [-10.975, 1.0, 8.574], [-4.043, -1.0, 8.574], [-6.642, -3.502, 8.574], [-9.242, 7.003, 8.574], [-0.578, 11.005, 8.574], [-2.022, -0.5, 7.0], [-2.888, 3.001, 7.0], [-5.487, 0.5, 7.0], [-8.086, -2.001, 7.0], [-10.686, -4.502, 7.0], [-3.754, 6.503, 7.0], [-6.354, 4.002, 7.0], [-8.953, 1.501, 7.0], [-0.289, 5.502, 7.0], [-4.621, 10.004, 7.0], [-7.22, 7.503, 7.0], [-9.819, 5.002, 7.0], [-1.155, 9.004, 7.0]]}, "structure_after_dft": {"cell_A": [[-0.0, 13.006, 0.0], [-11.263, -6.503, 0.0], [0.0, 0.0, 30.027]], "symbols": ["Hf", "Se", "Se", "Hf", "Se", "Se", "Hf", "Se", "Se", "Hf", "Se", "Se", "Hf", "Se", "Se", "Hf", "Se", "Se", "Hf", "Se", "Se", "Hf", "Se", "Se", "Hf", "Se", "Se", "Hf", "Se", "Se", "Hf", "Se", "Se", "Hf", "Se", "Se", "Se", "Se", "Se", "Se", "Se", "Se", "Se", "Se", "Se", "Se", "Se", "Se", "Se", "Ta", "Ta", "Ta", "Ta", "Ta", "Ta", "Ta", "Ta", "Ta", "Ta", "Ta", "Ta", "Ta", "Se", "Se", "Se", "Se", "Se", "Se", "Se", "Se", "Se", "Se", "Se", "Se", "Se", "Se", "Se", "Se", "Se", "Se", "Se", "Se", "Se", "Se", "Se", "Se", "Se", "Se", "Ta", "Ta", "Ta", "Ta", "Ta", "Ta", "Ta", "Ta", "Ta", "Ta", "Ta", "Ta", "Ta", "Se", "Se", "Se", "Se", "Se", "Se", "Se", "Se", "Se", "Se", "Se", "Se", "Se"], "positions_A": [[-11.378, 5.088, 21.394], [-11.374, 7.255, 22.952], [-9.498, 6.173, 19.834], [-7.624, 5.093, 21.401], [-7.625, 7.258, 22.961], [-5.747, 6.173, 19.838], [-9.497, 8.34, 21.395], [-9.498, 10.5, 22.968], [-7.614, 9.438, 19.846], [-11.377, 11.59, 21.416], [-11.382, 13.761, 22.97], [-9.498, 12.677, 19.869], [-5.748, 8.34, 21.406], [-5.742, 10.507, 22.97], [-3.872, 9.426, 19.855], [-7.62, 11.596, 21.424], [-7.624, 13.77, 22.971], [-5.745, 12.689, 19.863], [-9.505, 14.848, 21.414], [-9.505, 17.021, 22.962], [-7.632, 15.933, 19.855], [-1.996, 8.341, 21.412], [-1.988, 10.512, 22.963], [-0.124, 9.418, 19.844], [-3.869, 11.595, 21.413], [-3.864, 13.766, 22.966], [-1.997, 12.672, 19.843], [-5.744, 14.852, 21.414], [-5.746, 17.02, 22.964], [-3.87, 15.926, 19.838], [-1.989, 14.842, 21.4], [-1.996, 17.005, 22.962], [-0.108, 15.928, 19.848], [-3.869, 18.095, 21.399], [-3.873, 20.258, 22.962], [-1.988, 19.172, 19.856], [-0.103, -0.041, 16.583], [-0.808, 3.417, 16.361], [-3.478, 0.911, 16.657], [-5.97, -1.516, 16.568], [-8.632, -4.04, 16.338], [-1.832, 6.975, 16.38], [-4.383, 4.459, 16.371], [-6.843, 1.896, 16.544], [-9.503, -0.416, 16.347], [-2.626, 10.539, 16.664], [-5.163, 8.093, 16.564], [-7.806, 5.488, 16.344], [-10.393, 3.041, 16.334], [-1.658, 1.259, 14.883], [-2.371, 4.654, 14.909], [-4.783, 2.213, 14.904], [-7.233, -0.115, 14.868], [-9.816, -2.379, 14.885], [-3.21, 8.794, 14.898], [-5.772, 6.342, 14.867], [-8.089, 3.281, 14.856], [-11.261, 1.186, 14.897], [-3.92, -1.008, 14.888], [-6.446, -3.352, 14.866], [-9.579, 6.842, 14.853], [-0.866, 11.084, 14.885], [-2.065, -0.531, 13.109], [-2.899, 2.884, 13.201], [-5.407, 0.424, 13.186], [-7.995, -2.0, 13.194], [-10.752, -4.503, 13.4], [-3.725, 6.532, 13.427], [-6.245, 4.004, 13.39], [-8.934, 1.438, 13.396], [-0.302, 5.495, 13.409], [-4.59, 10.067, 13.172], [-7.302, 7.556, 13.361], [-9.856, 4.89, 13.378], [-1.227, 9.073, 13.196], [0.0, 0.0, 10.229], [-0.866, 3.502, 10.229], [-3.466, 1.0, 10.229], [-6.065, -1.501, 10.229], [-8.664, -4.002, 10.229], [-1.733, 7.003, 10.229], [-4.332, 4.502, 10.229], [-6.931, 2.001, 10.229], [-9.531, -0.5, 10.229], [-2.599, 10.505, 10.229], [-5.198, 8.004, 10.229], [-7.798, 5.502, 10.229], [-10.397, 3.001, 10.229], [-1.444, 1.501, 8.65], [-2.31, 5.002, 8.65], [-4.91, 2.501, 8.65], [-7.509, 0.0, 8.65], [-10.108, -2.501, 8.65], [-3.177, 8.504, 8.65], [-5.776, 6.003, 8.65], [-8.375, 3.502, 8.65], [-10.975, 1.0, 8.65], [-4.043, -1.0, 8.65], [-6.642, -3.502, 8.65], [-9.242, 7.003, 8.65], [-0.578, 11.005, 8.65], [-2.022, -0.5, 7.065], [-2.888, 3.001, 7.065], [-5.487, 0.5, 7.065], [-8.086, -2.001, 7.065], [-10.686, -4.502, 7.065], [-3.754, 6.503, 7.065], [-6.354, 4.002, 7.065], [-8.953, 1.501, 7.065], [-0.289, 5.502, 7.065], [-4.621, 10.004, 7.065], [-7.22, 7.503, 7.065], [-9.819, 5.002, 7.065], [-1.155, 9.004, 7.065]]}}], "notes_on_the_results": {"notes": ["in the first cell, the contact's top layer has distorted, by up to 0.29 Å, as in a charge density wave that fits this cell or by the sheet's pull, while the slab's bottom was held flat, so the barriers include any change that this makes in the contact", "in the second cell, the contact's top layer has distorted, by up to 0.37 Å, as in a charge density wave that fits this cell or by the sheet's pull, while the slab's bottom was held flat, so the barriers include any change that this makes in the contact"]}, "run_times": ["starting structure from the learned potential PET-MAD, 2 runs (114 to 162 atoms): 26 to 173 s each on 16 vCPUs (AMD EPYC).", "r²SCAN+rVV10 relaxation in our DFT code, 4 runs (114 to 162 atoms): 1,144 to 6,102 s each on 60 vCPUs (AMD EPYC, Intel Xeon).", "r²SCAN+rVV10 single point in our DFT code, 2 runs (114 to 162 atoms): 237 to 353 s each on 60 vCPUs (Intel Xeon).", "r²SCAN+rVV10 single points on the whole and its two parts in our DFT code, 2 runs (114 to 162 atoms): 236 to 1,200 s each on 60 vCPUs (AMD EPYC, Intel Xeon).", "single point in r²SCAN+rVV10, in our DFT code (114 atoms): 416 s on 32 vCPUs (Intel Xeon).", "single point in r²SCAN+rVV10, in our DFT code (78 atoms): 202 s on 16 vCPUs (AMD EPYC)."]}